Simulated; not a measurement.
{"formula": "Y3Cu2Ga4", "space_group": "C2/m", "property": "optical response and colour of a metal", "method": {"name": "r²SCAN", "program": "dft", "known_error": "In our tests on 21 metals, its reflectance near 633 nm missed the measured one by 4 percentage points in the median, but by 19 to 28 in copper, TiN and AuAl₂, and in an earlier test by 38 in VN."}, "notes": ["The spectrum is that of independent particles, without local fields or spin–orbit coupling. The free electrons' damping isn't calculated, but taken as 0.1 eV. The transitions between bands are smeared by 0.1 eV, and their lifetimes, which would smooth peaks and dips, are left out.", "A reflectance is a flat surface's at normal incidence, and the colour is that of its mirror reflection in daylight. They and ε are means over polarisations. The film is free-standing and has that mean ε, and the sunlight is AM1.5G. The sphere is far smaller than the wavelength, and a value for a range is a mean over photon energy. The dip is the lowest clear local minimum from 390 to 750 nm, and its place is only rough.", "r²SCAN puts the filled d bands of Cu too high, so any transitions from them begin too low, in a true metal by some tenths of an eV.", "The lowest plasmon is taken as the first energy at which ε₁ rises through zero with an ε₂ under 2, or under 5 if that zero is sharp. The strongest peak of energy loss can lie far higher. Over 8 eV ε₁ often grazes zero, so the plasmon can be many eV wide, and another zero could have counted. Its energy hasn't been tested against measurement."], "structure": {"cell": {"a": 10.444, "b": 4.317, "c": 8.306, "beta": 110.29}, "sites": [["Y", "2a", 0, 0, 0], ["Y", "4i", 0.3298, 0, 0.3443], ["Cu", "4i", 0.3983, 0, 0.7277], ["Ga", "4i", 0.0407, 0, 0.3701], ["Ga", "4i", 0.2711, 0, 0.927]], "relaxed_in": "r²SCAN", "starting_structure": "a calculated one from the Alexandria database"}, "values": {"unscreened_plasma_energy_of_free_electrons_eV": 3.66, "least_unscreened_plasma_energy_over_polarisations_eV": 3.25, "polarisation_of_plasmon_and_onset": "in the direction in which the crystal conducts best", "lowest_plasmon_eV": 13.97, "interband_onset_eV": null, "reflectance_percent": {"450 nm": 40, "550 nm": 47, "633 nm": 57, "650 nm": 58}, "permittivity_at_633_nm": {"ε1": -5.3, "ε2": 14}, "dip_in_reflectance": {"wavelength_nm": 420, "reflectance_percent": 39}, "interband_ε2": {"0.5 eV": 56, "0.75 eV": 30, "1 eV": 35, "1.25 eV": 25, "1.5 eV": 24, "2 eV": 13, "3 eV": 9.9, "5 eV": 9.7}, "plasmonic_quality_−ε1/ε2_at_633_nm": 0.37, "colour_CIELAB": {"L*": 75, "a*": 5, "b*": 9, "C*": 10}, "sunlight_absorbed_by_an_opaque_piece_percent": 44, "daylight_through_a_10_nm_film_percent": 37, "width_of_hyperbolic_range_eV": 0.0, "absorption_of_a_small_sphere_in_water_um2_per_um3": {"400 to 700 nm": 20, "700 to 1350 nm": 5.4}, "mean_interband_ε2_from_800_to_2500_nm": 31}, "ground_state": {"method": "r²SCAN", "program": "dft", "energy_above_hull_meV_per_atom": 1, "magnetic_order": "none"}, "notes_on_the_results": {"notes": ["The free electrons' plasma energy is 3.66 eV (4.2 nearly perpendicular to the bc plane, 3.5 along b and 3.2 at 6° from c). The plasmon is given for light polarised in the direction in which the crystal conducts best. That polarisation's ε₁ first rises through zero at 2.90 eV, but with an ε₂ of 9.7 that is too damped to count as a plasmon. The lowest zero that is sharp, or has little loss, is the plasmon at 13.97 eV.", "Up to 8 eV, the mean ε₂ of the transitions between bands has a local peak of 13 at 4.1 eV. For light polarised in the direction in which the crystal conducts best, the ε₂ of the transitions between bands is already over 1 at 0.3 eV, the lowest energy that is looked at, so no onset is given. A clear window, in which it stays under 1 just above the plasmon, is looked for only where the plasmon lies under 5 eV.", "At 633 nm, depending on the polarisation, the reflectance runs from 53 to 62%, a contrast of 9 points.", "The absorption of a small sphere of it in water has no strong, clear peak between 0.5 and 5 eV, but rises to 59 μm² per μm³ by 5 eV. The sphere's plasmon needs ε₁ near −3.5 and a small ε₂.", "From 2.19 eV to 3.39 eV, ε₁ is negative for one polarisation and positive for another, and that is the widest of several such stretches. But to count as hyperbolic it has to be larger in size than ε₂ in both, and no such range is 0.05 eV wide. Within that stretch it comes nearest at 2.54 eV, where ε is −3.3 + 10i at 48° from a and 3.3 + 10i at 28° from c."]}, "run_times": {"this_property": ["r²SCAN single point with independent-particle optics (9 atoms, 384 k-points, 192-point k-mesh for the optics, 129 bands, k·p interpolation between the k-points): 46 s on 16 vCPUs (AMD EPYC)."]}}